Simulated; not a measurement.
{"formula": "Hf2VAl3", "space_group": "P6_3/mmc", "property": "orbital make-up of the electronic states", "method": {"name": "r²SCAN, with Löwdin's projections of the states", "program": "our DFT code", "known_error": "In our tests on 61 crystals, our DFT code and VASP agreed within 0.05 eV on a centre and 1 point on a share nine times in ten, but another choice of orbitals often changes a share by 10 to 60% of itself, and typically moves a centre by 0.1 eV, or by 0.3 for an early metal's d and 0.7 for a metal's p."}, "notes": ["Our DFT code projects the states on free atoms' orbitals, made orthogonal by Löwdin's method, and our own script averages over energy, so counts and shares are approximate.", "A shell's centre is the mean energy of the middle 80% of its filled states, over all its element's atoms, and its marks are the means around their 10% and 90% points. Its count includes its share of the bonds, so a formally empty shell has one too.", "Energies are from the Fermi level, and states are counted down to −17 eV. A shell may have gaps between its marks, so its centre is a mean and needn't be a level. Weight in a distant band can pull a mark far out, and the centre too.", "Densities of states are of both spins, and are converged to about 5%, except beside narrow peaks and in dips. Those at the Fermi level are averaged over about 0.1 eV, so beside a steep edge they take in its tail.", "The rest of the states lies in shells that aren't named, such as most elements' outer s, or in no orbital, as between the atoms. Most metals' empty p shells aren't projected on, so their neighbours' counts and shares take in part of that weight.", "These states are calculated without spin–orbit coupling, which would split Hf 5d.", "The remaining notes are on the crystal's structure and ground state.", "r²SCAN can give a metal moments that are too large, or that the real one lacks, and can choose the wrong order."], "values": {"filled_shells": {"Hf 5d": {"electrons_per_atom": 3.1, "centre_eV": -1.66, "lower_mark_eV": -4.7, "upper_mark_eV": -0.2}, "V 3d": {"electrons_per_atom": 3.9, "centre_eV": -1.41, "lower_mark_eV": -3.3, "upper_mark_eV": -0.4}, "Al 3p": {"electrons_per_atom": 2.4, "centre_eV": -3.18, "lower_mark_eV": -6.9, "upper_mark_eV": -0.8}}, "states_at_the_fermi_level_per_eV_per_atom": 0.25, "mean_states_per_eV_per_atom_in_ranges_from_the_fermi_level": {"−1.5 to 0 eV": 0.87, "−0.3 to 0 eV": 0.76, "0 to 0.3 eV": 0.17, "0 to 1.5 eV": 0.6}, "shares_at_the_fermi_level_percent": {"Hf 5d": 47, "V 3d": 30, "Al 3p": 14, "the rest": 8}, "states_at_the_fermi_level_per_eV_per_atom_of_its_element": {"Hf 5d": 0.36, "V 3d": 0.45, "Al 3p": 0.073}}, "structure": {"cell": {"a": 5.285, "c": 8.631}, "sites": [["Hf", "4f", "1/3", "2/3", 0.0554], ["V", "2a", 0, 0, 0], ["Al", "6h", 0.8311, 0.6622, 0.25]], "relaxed_in": "r²SCAN", "starting_structure": "a calculated one from the Alexandria database"}, "ground_state": {"method": "r²SCAN", "program": "our DFT code", "energy_above_hull_meV_per_atom": 28, "magnetic_order": "ferromagnetic"}, "notes_on_the_results": {"notes": ["Within 1.5 eV of the Fermi level the density of states, per eV and atom and averaged over about 0.1 eV, is highest (1.27) at −0.95 eV. It stays above half of that from −1.93 to −0.08 eV, which reaches beyond those 1.5 eV. Within 1.5 eV of the Fermi level it is lowest (0.14) at +0.10 eV.", "The remaining notes are on the crystal's structure and ground state.", "The crystal lies 28 meV per atom above another structure of this formula, one from Alexandria in space group R-3m."]}, "run_times": {"this_property": ["Our DFT code, r²SCAN single point with density of states (12 atoms, 256 k-points, 1,568-point k-mesh for the density of states, spin-polarised): 32 s on 16 vCPUs (Intel Xeon)."]}}